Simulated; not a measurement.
{"formula": "BiBO3", "space_group": "P2_1/c", "property": "point defect", "of": {"defect": "O vacancy", "site": ["O", "4e", 0.2614, 0.0223, 0.363]}, "method": {"name": "r²SCAN supercell at one k-point, searched from several starting structures in PBEsol, corrected for its size, and set against HSE06's band edges", "program": "VASP 6.6.1, with our DFT code for the band edges and the permittivity, and pydefect 0.10.1 for the correction", "known_error": "Seven anion vacancies' levels were 0.6 eV from measured ones on average; formation energies were 0.5 eV off for Schottky and Frenkel pairs, nearly all in halides, and a like calculation of neutral oxygen vacancies was 0.8 eV off."}, "notes": ["Only the nearest neighbours are listed, so longer bonds may be left out. In such a compound of Bi, HSE06's gap may be too wide as well as too narrow, and the levels' depths err with it. The edges' error also passes into the formation energies of charged states, and of those with a shallow or localised carrier.", "The remaining notes are on the crystal's structure and ground state.", "With spin–orbit coupling a gap in r²SCAN is usually too narrow, so it needn't be nearer the real one than the gap without."], "caution": "Some of these results are doubtful; see the notes after them.", "values": {"host_band_gap_eV": 4.43, "stable_charges": [2, 0, -2], "further_charges_may_be_stable": true, "transition_levels": [{"charges": "+2/0", "above_valence_band_eV": 2.73, "below_conduction_band_eV": 1.7}, {"charges": "0/-2", "above_valence_band_eV": 3.24, "below_conduction_band_eV": 1.19}], "formation_energy_with_fermi_level_at_valence_band_top_eV": {"+2": -2.73, "+1": 0.09, "0": 2.73, "-1": 6.19, "-2": 9.21}, "formation_energy_with_fermi_level_in_mid_gap_eV": 1.7, "growth_for_these_energies": {"favours_the_defect": "most", "chemical_potentials_from_elements_at_0_K_eV": {"O": -2.21}, "in_equilibrium_with": ["elemental Bi", "solid Bi₄O₃(BO₃)₂ from the Materials Project", "solid Bi₃B₅O₁₂ from the Materials Project"]}, "opposite_growth": {"chemical_potentials_from_elements_at_0_K_eV": {"O": -1.1}, "in_equilibrium_with": ["O₂ gas at 1000 K and 1 bar"], "adds_to_formation_energy_eV": 1.1}, "capture_of_a_carrier": {"charge_before": 0, "captures": "hole", "zero_phonon_line_eV": 2.64, "relaxation_energy_eV": 1.12, "mean_phonon_energy_meV": 42, "huang_rhys_factor": 26.8, "classical_barrier_to_nonradiative_capture_eV": 0.51, "emission_peak_if_radiative_eV": 1.52, "emission_width_at_300_K_eV": 0.62}}, "structure": {"cell": {"a": 6.616, "b": 5.052, "c": 8.321, "beta": 109.25}, "sites": [["Bi", "4e", 0.2414, 0.2395, 0.1237], ["B", "4e", 0.2895, 0.7472, 0.8878], ["O", "4e", 0.1651, 0.6229, 0.4663], ["O", "4e", 0.2614, 0.0223, 0.363], ["O", "4e", 0.4296, 0.615, 0.3281]], "relaxed_in": "r²SCAN", "starting_structure": "a measured one from the Crystallography Open Database"}, "ground_state": {"method": "r²SCAN", "program": "our DFT code", "energy_above_hull_meV_per_atom": 0, "magnetic_order": "none"}, "notes_on_the_results": {"notes": ["Charges from +2 to −4 were calculated, in a supercell of 80 atoms whose images lie 10.1 Å apart. There, at one mean-value k-point, away from Γ, VASP relaxed 17 defect structures with PBEsol, and then, with r²SCAN, the best at each charge that the defect held. A relaxation stops, often at its first step in the second functional, once it is predicted to gain under 4 meV more in the first or 8 meV in the second, and that gain is counted. One that runs out of steps may have up to 50 meV left. The size correction (after Kumagai and Oba) uses a static permittivity of 12 to 24 by axis. Of three sites it is on the one that is lowest at a charge of +2, by 1.10 and 1.19 eV in PBEsol. Its other charges were started only there, and on another site its levels may differ.", "Aligned by the mean electrostatic potential, HSE06's valence-band top lies 0.51 eV below r²SCAN's, and its conduction-band bottom 0.25 eV above r²SCAN's, whose gap is 3.67 eV with the supercell's settings. These values leave out spin–orbit coupling, which narrows the ground state's gap by 0.46 eV. Unless it is said below, a deep level stays put while those edges move, so its depth changes by that edge's shift.", "The level (+2/0) takes more than one electron at once, but there the charge +1 lies 0.09 eV higher, so near that a negative U isn't shown. The level (0/−2) takes more than one electron at once (negative U), and there the charge −1 lies 0.23 eV higher.", "At a charge of +2, one B atom nearby moves 1.2 Å away from the site, and then has 3 O at 1.34 to 1.45 Å. At a charge of 0, one B atom nearby moves 1.3 Å away from the site, and then has 3 O at 1.34 to 1.45 Å. At a charge of −2, one O atom nearby moves 1.3 Å away from the site, and then has 1 B at 1.35 Å. At a charge of −4, one O atom nearby moves 1.6 Å away from the site, and then has 1 B at 1.35 Å.", "At a charge of 0 the defect can capture a hole from the valence-band top, which frees 2.64 eV. The atoms then move, by 6.5 amu^½ Å in mass-weighted distance, and give 1.12 eV to phonons, so the emission peaks at 1.52 eV. Of that relaxation, 0.32 eV is the correction for the cell's size, mostly for the ions' polarisation beyond it. The motion and its forces are only those within the cell. By the forces that set off that motion, the phonons' mean energy is 42 meV, and so the Huang–Rhys factor is 27. That makes the band 0.51 eV wide at half its height in the cold, and 0.62 eV at 300 K. The two states' parabolas cross 0.51 eV up, which is the classical barrier to capture without light. Any error in HSE06's gap passes into these energies. This capture is at the level (+1/0), 2.64 eV above the valence-band top and 1.79 eV below the conduction-band bottom. That isn't among the levels above, since the state at a charge of +1 misses being stable by 0.09 eV where it comes nearest. In that state, with one unpaired electron and 69% of the atoms' spin on one Bi, one B atom nearby moves 1.2 Å away from the site, and then has 3 O at 1.34 to 1.45 Å. Stiff modes rule the phonons' mean energy, so the Huang–Rhys factor is a lower bound. In our tests in GaN, this method's emission peaks were 0.15 to 0.9 eV too low.", "At a charge of −4 the defect has more electrons than its kind usually holds. The extra electrons may be trapped on the host's atoms beside it, and no run shows whether they would be lower if trapped far away.", "At a charge of −4, but for the move of the conduction-band bottom to HSE06's, electrons are bound hardly more deeply than in the perfect crystal, if at all, and may lie on the host. So that charge isn't counted. Whether a charge more negative than −2 is stable isn't known, since that turns on an energy that this method can't give.", "These numbers aren't settled, and are only for information. With the Fermi level at the valence-band top, the formation energy came out at 12.81 eV at a charge of −3 and 16.27 eV at −4. Counted from the valence-band top, the runs put the level (−2/−4) at 3.53 eV.", "O₂ is taken as no richer than at 1000 K and 1 bar, and all else is at 0 K. With the Fermi level less than 1.36 eV above the valence-band top its energy is below zero, so it would form until it had pushed the Fermi level back.", "The remaining notes are on the crystal's structure and ground state.", "Without spin–orbit coupling, a wide gap in r²SCAN of an oxide of Bi is typically within about 10% of the measured edge of absorption."]}, "run_times": {"this_property": ["Our DFT code, r²SCAN single point, 2 runs (20 atoms): 7 s (36 k-points) and 19 s (150 k-points) on 4 vCPUs.", "Our DFT code, HSE06 single point with band energies (20 atoms, 24 k-points, bands at 3 k-points): 1.8 min on 16 vCPUs (Intel Xeon).", "Our DFT code, r²SCAN single point with band energies (20 atoms, 72 k-points, bands at 4 k-points): 21 s on 4 vCPUs (AMD EPYC).", "Our DFT code, r²SCAN DFPT Γ-point phonons, permittivity and Born charges with their ground state (20 atoms, 36 k-points, further k-points of its own for the field's response): 41 s on 16 vCPUs (AMD EPYC).", "pydefect, finite-size charge corrections, 22 runs: 2 to 3 s each on 4 vCPUs, summing to 46 s.", "Its runs, timed or not, include those on the perfect crystal, and any on an element, but not those behind its hull of competing phases."]}}